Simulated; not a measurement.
{"material": "BaHf₀.₇₅Ti₀.₂₅O₃/BaSnO₃ on BaHf₀.₇₅Ti₀.₂₅O₃(001)", "family": "junctions of perovskite oxides", "design": {"substrate": "BaHf0.75Ti0.25O3", "face": "001", "first": "BaHf0.75Ti0.25O3", "second": "BaSnO3"}, "junction": "BaHf₀.₇₅Ti₀.₂₅O₃/BaSnO₃ on BaHf₀.₇₅Ti₀.₂₅O₃(001)", "structure": "perovskite", "substrate": "BaHf₀.₇₅Ti₀.₂₅O₃", "face": "(001)", "method": {"program": "dft", "version": "0.2.0 for most permittivities and relaxations of superlattices", "settings": "PAW at 520 eV. Each layer is relaxed in r²SCAN as a strained bulk crystal. Its band edges are those of a dielectric-dependent hybrid, which is PBE0 with its share of exact exchange set once to the inverse of the layer's electronic permittivity in r²SCAN. r²SCAN adds the shifts from a finer k-mesh and from spin–orbit coupling. The potentials at the atoms of an r²SCAN superlattice line up the two layers, whose middles are held while the interfaces relax, and the barriers are the mean of its two interfaces'."}, "check_against_measurements": {"summary": "The barrier for holes was compared with five measured junctions (Schafranek et al., 2011; Treske et al., 2015; Baniecki et al., 2017; Kim et al., 2019; Hoffmann et al., 2026), which are too few for a verdict. Two of the five are photoemission values that their authors think 0.3 and 0.4 eV too small, and two more junctions were left out since laboratories disagree. Its mean error was 0.58 eV in a value, more than the measured values' mean size of 0.34 eV, and 0.43 eV in a change between two junctions, which beats predicting no change (0.73 eV) only through one of the five. Two barriers calculated as 1.1 eV were measured as 0.16 and 0.30 eV, and one calculated as −0.54 eV as 0.15 eV. HSE06, which hadn't been chosen beforehand, did better on the same five, with 0.37 eV in a value and 0.16 eV in a change. The barrier for electrons did worse than predicting no change, with a mean error of 1.2 eV on six junctions, whose values were derived from valence offsets and gaps, or from tunnelling fits that their authors call underestimates (Kim et al., 2017 and 2019; Cho et al., 2021). Alloys and the gaps are unchecked.", "properties": {"barrier for holes": {"bar": "missed, with too few cases, an error in a change of 0.43 eV, against a bar of 0.35 and 0.73 for predicting no change, and an error in a value of 0.58 eV, against a bar of 0.17", "least_change_taken_as_resolved": "0.75 eV"}}, "failed": {"barrier for electrons": "an error in a change of 0.83 eV, against a bar of 0.13 and 0.27 for predicting no change"}}, "warnings": "An alloy is one small ordered cell, the interfaces are undoped, and the atoms don't vibrate. Whether a layer could be grown, or would relax its strain, separate or take another structure, is untested. Each bulk layer keeps a centre of inversion, so a ferroelectric is calculated unpolarised. The superlattice's free planes can polarise. In five junctions with a titanate, barring their moves in the plane changed the r²SCAN line-up by up to 0.05 eV. Relaxed in the DFT code's r²SCAN, eleven alloys' lattice constants lay from 0.1% below to 0.8% above the interpolated ones, so an alloy's strains can be out by that much. Two B cations in equal amounts are in rock-salt order, whose gap may be far from a random alloy's. The layers share an AO plane at one interface and a BO₂ plane at the other, and the barriers are the mean of the two. Those planes leave no charge even where the cations' valences differ, so any electron gas is left out.", "definitions": "The barrier for electrons is the second layer's conduction edge less the first's, and that for holes is the first's valence edge less the second's. Of the four methods, the last is the result, and the only one that the check against measurements speaks of. The substrate only sets the lattice in the plane. Strain is positive under tension, against a lattice that in an alloy is interpolated linearly between calculated ones.", "barriers_from_the_first_layer_into_the_second_eV": {"r²SCAN": {"electrons": -1.401, "holes": 0.068}, "HSE06": {"electrons": -1.676, "holes": 0.183}, "dielectric-dependent hybrid": {"electrons": -1.657, "holes": 0.267}, "that hybrid with spin–orbit coupling": {"electrons": -1.648, "holes": 0.266}}, "calculated_alignment": "staggered (type II)", "layers": [{"material": "BaHf₀.₇₅Ti₀.₂₅O₃", "is_an_ordered_model_of_an_alloy": true, "strains_along_the_cell_vectors_in_the_plane_percent": [0.0, 0.0], "principal_strains_in_the_plane_percent": [-0.0, -0.0], "strain_along_the_growth_percent": 0.01, "mean_bonds_A": {"Hf–O": 2.085, "Ti–O": 2.008}, "mean_B_O_B_angles_degrees": {"in the plane": 179.8, "across the plane": 179.9}, "electronic_permittivity_r2scan": 4.68, "share_of_exact_exchange": 0.214, "orbitals_of_the_edges_r2scan": {"valence": {"O 2p": 0.998}, "conduction": {"O 2p": 0.019, "Hf 5d": 0.224, "Ti 3d": 0.755}}, "gap_eV": {"r²SCAN": 2.897, "HSE06": 4.004, "dielectric-dependent hybrid": 4.417, "that hybrid with spin–orbit coupling": 4.409}, "structure_before_relaxing_A": {"symbols": ["O", "O", "O", "O", "O", "O", "O", "O", "O", "O", "O", "O", "Hf", "Hf", "Hf", "Ti", "Ba", "Ba", "Ba", "Ba"], "cell": [[5.843, 0.0, 0.0], [0.0, 5.843, 0.0], [0.0, 0.0, 8.263]], "positions": [[1.314675, 1.606825, -0.206581], [4.236175, 1.314675, 0.206581], [1.606825, 4.528325, -0.206581], [4.528325, 4.236175, 0.206581], [0.292141, 0.0, 2.06575], [2.629359, 2.9215, 2.06575], [1.314675, 1.606825, 4.338081], [4.236175, 1.314675, 3.924919], [1.606825, 4.528325, 4.338081], [4.528325, 4.236175, 3.924919], [-0.292141, 0.0, 6.19725], [3.213641, 2.9215, 6.19725], [0.0, 0.0, 0.0], [2.9215, 2.9215, 0.0], [0.0, 0.0, 4.1315], [2.9215, 2.9215, 4.1315], [2.9215, 0.0, 2.06575], [0.0, 2.9215, 2.06575], [2.9215, 0.0, 6.19725], [0.0, 2.9215, 6.19725]]}, "structure_after_relaxing_A": {"symbols": ["O", "O", "O", "O", "O", "O", "O", "O", "O", "O", "O", "O", "Hf", "Hf", "Hf", "Ti", "Ba", "Ba", "Ba", "Ba"], "cell": [[5.843, 0.0, 0.0], [0.0, 5.843, 0.0], [-6.9e-05, -0.000349, 8.263561]], "positions": [[1.458424, 1.467045, 8.261799], [4.375607, 1.458491, 0.001589], [1.467325, 4.384161, 8.261972], [4.384508, 4.375606, 0.001761], [0.002204, 5.1e-05, 2.077372], [2.919482, 2.921322, 2.136719], [1.497792, 1.496287, 4.133217], [4.346505, 1.497651, 4.130466], [1.496426, 4.345, 4.133095], [4.34514, 4.346364, 4.130344], [5.840727, -0.0004, 6.186189], [2.923449, 2.92133, 6.126841], [0.0, -0.0, -0.0], [2.9215, 2.9215, -0.0], [-3.4e-05, -0.000174, 4.13178], [2.921466, 2.921326, 4.13178], [2.921474, -9.9e-05, 2.10459], [-4.5e-05, 2.921381, 2.104589], [2.921458, -0.000249, 6.158971], [-2.3e-05, 2.92127, 6.158972]]}}, {"material": "BaSnO₃", "is_an_ordered_model_of_an_alloy": false, "strains_along_the_cell_vectors_in_the_plane_percent": [0.02, 0.02], "principal_strains_in_the_plane_percent": [0.02, 0.02], "strain_along_the_growth_percent": -0.0, "mean_bonds_A": {"Sn–O": 2.066}, "mean_B_O_B_angles_degrees": {"in the plane": 180.0, "across the plane": 180.0}, "electronic_permittivity_r2scan": 4.35, "share_of_exact_exchange": 0.23, "orbitals_of_the_edges_r2scan": {"valence": {"O 2p": 1.0}, "conduction": {"O 2s": 0.264, "Sn 5s": 0.685, "Ba 5s": 0.006, "Ba 6s": 0.045}}, "gap_eV": {"r²SCAN": 1.563, "HSE06": 2.511, "dielectric-dependent hybrid": 3.026, "that hybrid with spin–orbit coupling": 3.028}, "structure_before_relaxing_A": {"symbols": ["O", "O", "O", "O", "O", "O", "O", "O", "O", "O", "O", "O", "Sn", "Sn", "Sn", "Sn", "Ba", "Ba", "Ba", "Ba"], "cell": [[5.843, 0.0, 0.0], [0.0, 5.843, 0.0], [0.0, 0.0, 8.261152]], "positions": [[1.314675, 1.606825, -0.206525], [4.236175, 1.314675, 0.206525], [1.606825, 4.528325, -0.206525], [4.528325, 4.236175, 0.206525], [0.292156, 0.0, 2.065288], [2.629344, 2.9215, 2.065288], [1.314675, 1.606825, 4.3371], [4.236175, 1.314675, 3.924051], [1.606825, 4.528325, 4.3371], [4.528325, 4.236175, 3.924051], [-0.292156, 0.0, 6.195864], [3.213656, 2.9215, 6.195864], [0.0, 0.0, 0.0], [2.9215, 2.9215, 0.0], [0.0, 0.0, 4.130576], [2.9215, 2.9215, 4.130576], [2.9215, 0.0, 2.065288], [0.0, 2.9215, 2.065288], [2.9215, 0.0, 6.195864], [0.0, 2.9215, 6.195864]]}, "structure_after_relaxing_A": {"symbols": ["O", "O", "O", "O", "O", "O", "O", "O", "O", "O", "O", "O", "Sn", "Sn", "Sn", "Sn", "Ba", "Ba", "Ba", "Ba"], "cell": [[5.843, 0.0, 0.0], [0.0, 5.843, 0.0], [0.0, 0.0, 8.261798]], "positions": [[1.460693, 1.460831, 8.261634], [4.382193, 1.460669, 0.000163], [1.460807, 4.382331, 8.261634], [4.382307, 4.382169, 0.000163], [0.000269, 3.5e-05, 2.065449], [2.921231, 2.921535, 2.065449], [1.460693, 1.460831, 4.131062], [4.382193, 1.460669, 4.130736], [1.460807, 4.382331, 4.131062], [4.382307, 4.382169, 4.130736], [5.842731, -3.5e-05, 6.196348], [2.921769, 2.921465, 6.196348], [0.0, -0.0, 0.0], [2.9215, 2.9215, 0.0], [0.0, -0.0, 4.130899], [2.9215, 2.9215, 4.130899], [2.921507, 0.000131, 2.065449], [-7e-06, 2.921631, 2.065449], [2.921493, -0.000131, 6.196348], [7e-06, 2.921369, 6.196348]]}}], "superlattice": {"thicknesses_A": {"BaHf₀.₇₅Ti₀.₂₅O₃": 22.7, "BaSnO₃": 26.9}, "atoms_held": [1, 3, 6, 8, 11, 14, 17, 20, 23, 26, 29, 31, 34, 36, 39, 42, 45, 48, 51, 53, 56, 59, 63, 66, 70, 73, 76, 79, 82, 85, 89, 92, 95, 98, 102, 105, 108, 111, 115, 118], "structure_before_relaxing_A": {"symbols": ["O", "O", "O", "O", "O", "O", "O", "O", "O", "O", "O", "O", "O", "O", "O", "O", "O", "O", "O", "O", "O", "O", "O", "O", "O", "O", "O", "O", "O", "O", "O", "O", "O", "Hf", "Hf", "Hf", "Hf", "Hf", "Hf", "Hf", "Hf", "Ti", "Ti", "Ti", "Ba", "Ba", "Ba", "Ba", "Ba", "Ba", "Ba", "Ba", "Ba", "Ba", "Ba", "O", "O", "O", "O", "O", "O", "O", "O", "O", "O", "O", "O", "O", "O", "O", "O", "O", "O", "O", "O", "O", "O", "O", "O", "O", "O", "O", "O", "O", "O", "O", "O", "O", "O", "O", "O", "O", "O", "O", "Sn", "Sn", "Sn", "Sn", "Sn", "Sn", "Sn", "Sn", "Sn", "Sn", "Sn", "Sn", "Sn", "Ba", "Ba", "Ba", "Ba", "Ba", "Ba", "Ba", "Ba", "Ba", "Ba", "Ba", "Ba", "Ba"], "cell": [[5.843, 0.0, 0.0], [0.0, 5.843, 0.0], [-0.00019, -0.00096, 49.575636]], "positions": [[1.458303, 1.466434, 49.573874], [1.458424, 1.467045, 8.261799], [1.458355, 1.466696, 16.52536], [4.375538, 1.458142, 8.26515], [4.375469, 1.457793, 16.528711], [1.467204, 4.38355, 49.574047], [1.467325, 4.384161, 8.261972], [1.467256, 4.383812, 16.525533], [4.384439, 4.375257, 8.265322], [4.38437, 4.374908, 16.528883], [0.002204, 5.1e-05, 2.077372], [0.002135, 5.842702, 10.340933], [0.002066, 5.842353, 18.604494], [2.919482, 2.921322, 2.136719], [2.919413, 2.920973, 10.40028], [2.919344, 2.920624, 18.663841], [1.497792, 1.496287, 4.133217], [1.497723, 1.495938, 12.396778], [1.497654, 1.495589, 20.660339], [4.346505, 1.497651, 4.130466], [4.346436, 1.497302, 12.394027], [4.346367, 1.496953, 20.657588], [1.496426, 4.345, 4.133095], [1.496357, 4.344651, 12.396656], [1.496288, 4.344302, 20.660217], [4.34514, 4.346364, 4.130344], [4.345071, 4.346015, 12.393905], [4.345002, 4.345666, 20.657466], [5.840727, 5.8426, 6.186189], [5.840658, 5.842251, 14.44975], [2.923449, 2.92133, 6.126841], [2.92338, 2.920981, 14.390402], [2.923311, 2.920632, 22.653963], [-0.0, -0.0, 0.0], [5.842931, 5.842651, 8.263561], [5.842862, 5.842302, 16.527122], [2.921431, 2.921151, 8.263561], [2.921362, 2.920802, 16.527122], [5.842966, 5.842826, 4.13178], [5.842897, 5.842477, 12.395341], [5.842828, 5.842128, 20.658902], [2.921466, 2.921326, 4.13178], [2.921397, 2.920977, 12.395341], [2.921328, 2.920628, 20.658902], [2.921474, 5.842901, 2.10459], [2.921405, 5.842552, 10.368151], [2.921336, 5.842203, 18.631712], [5.842955, 2.921381, 2.104589], [5.842886, 2.921032, 10.36815], [5.842817, 2.920683, 18.631711], [2.921458, 5.842751, 6.158971], [2.921389, 5.842402, 14.422532], [-2.3e-05, 2.92127, 6.158972], [5.842908, 2.920921, 14.422533], [5.842839, 2.920572, 22.686094], [1.460503, 1.459871, 24.790079], [1.460503, 1.459871, 33.051877], [1.460503, 1.459871, 41.313675], [4.382003, 1.459709, 24.790406], [4.382003, 1.459709, 33.052204], [4.382003, 1.459709, 41.314002], [4.382193, 1.460669, 0.000163], [1.460617, 4.381371, 24.790079], [1.460617, 4.381371, 33.051877], [1.460617, 4.381371, 41.313675], [4.382117, 4.381209, 24.790406], [4.382117, 4.381209, 33.052204], [4.382117, 4.381209, 41.314002], [4.382307, 4.382169, 0.000163], [7.9e-05, 5.842075, 26.855692], [7.9e-05, 5.842075, 35.11749], [7.9e-05, 5.842075, 43.379288], [2.921041, 2.920575, 26.855692], [2.921041, 2.920575, 35.11749], [2.921041, 2.920575, 43.379288], [1.460503, 1.459871, 28.921305], [1.460503, 1.459871, 37.183103], [1.460503, 1.459871, 45.444901], [4.382003, 1.459709, 28.920979], [4.382003, 1.459709, 37.182777], [4.382003, 1.459709, 45.444575], [1.460617, 4.381371, 28.921305], [1.460617, 4.381371, 37.183103], [1.460617, 4.381371, 45.444901], [4.382117, 4.381209, 28.920979], [4.382117, 4.381209, 37.182777], [4.382117, 4.381209, 45.444575], [5.842541, 5.842005, 22.724793], [5.842541, 5.842005, 30.986591], [5.842541, 5.842005, 39.248389], [5.842541, 5.842005, 47.510187], [2.921579, 2.920505, 30.986591], [2.921579, 2.920505, 39.248389], [2.921579, 2.920505, 47.510187], [5.84281, 5.84204, 24.790243], [5.84281, 5.84204, 33.052041], [5.84281, 5.84204, 41.313839], [2.92131, 2.92054, 24.790243], [2.92131, 2.92054, 33.052041], [2.92131, 2.92054, 41.313839], [2.9215, 2.9215, 0.0], [5.84281, 5.84204, 28.921142], [5.84281, 5.84204, 37.18294], [5.84281, 5.84204, 45.444738], [2.92131, 2.92054, 28.921142], [2.92131, 2.92054, 37.18294], [2.92131, 2.92054, 45.444738], [2.921317, 5.842171, 26.855692], [2.921317, 5.842171, 35.11749], [2.921317, -0.000829, 43.379288], [5.842803, 2.920671, 26.855692], [5.842803, 2.920671, 35.11749], [5.842803, 2.920671, 43.379288], [2.921303, 5.841909, 22.724793], [2.921303, 5.841909, 30.986591], [2.921303, 5.841909, 39.248389], [2.921303, 5.841909, 47.510187], [5.842817, 2.920409, 30.986591], [5.842817, 2.920409, 39.248389], [5.842817, 2.920409, 47.510187]]}, "structure_after_relaxing_A": {"symbols": ["O", "O", "O", "O", "O", "O", "O", "O", "O", "O", "O", "O", "O", "O", "O", "O", "O", "O", "O", "O", "O", "O", "O", "O", "O", "O", "O", "O", "O", "O", "O", "O", "O", "Hf", "Hf", "Hf", "Hf", "Hf", "Hf", "Hf", "Hf", "Ti", "Ti", "Ti", "Ba", "Ba", "Ba", "Ba", "Ba", "Ba", "Ba", "Ba", "Ba", "Ba", "Ba", "O", "O", "O", "O", "O", "O", "O", "O", "O", "O", "O", "O", "O", "O", "O", "O", "O", "O", "O", "O", "O", "O", "O", "O", "O", "O", "O", "O", "O", "O", "O", "O", "O", "O", "O", "O", "O", "O", "O", "Sn", "Sn", "Sn", "Sn", "Sn", "Sn", "Sn", "Sn", "Sn", "Sn", "Sn", "Sn", "Sn", "Ba", "Ba", "Ba", "Ba", "Ba", "Ba", "Ba", "Ba", "Ba", "Ba", "Ba", "Ba", "Ba"], "cell": [[5.843, 0.0, 0.0], [0.0, 5.843, 0.0], [-0.00019, -0.00096, 49.575636]], "positions": [[1.466438, 1.465996, 49.597211], [1.458424, 1.467045, 8.261799], [1.459693, 1.465383, 16.530623], [4.375538, 1.458142, 8.26515], [4.376935, 1.459311, 16.532747], [1.467811, 4.376005, 49.596869], [1.467325, 4.384161, 8.261972], [1.465834, 4.3825, 16.530649], [4.384439, 4.375257, 8.265322], [4.382954, 4.376437, 16.532793], [0.001176, -0.00051, 2.073968], [0.002135, 5.842702, 10.340933], [0.000846, 5.842288, 18.618716], [2.921488, 2.921416, 2.148972], [2.919413, 2.920973, 10.40028], [2.920625, 2.920838, 18.673035], [1.49705, 1.495901, 4.138401], [1.497723, 1.495938, 12.396778], [1.497236, 1.496178, 20.662455], [4.347001, 1.496612, 4.137296], [4.346436, 1.497302, 12.394027], [4.345883, 1.496479, 20.661775], [1.496394, 4.345857, 4.138542], [1.496357, 4.344651, 12.396656], [1.496846, 4.34491, 20.662545], [4.346283, 4.346515, 4.13745], [4.345071, 4.346015, 12.393905], [4.345446, 4.345418, 20.661895], [5.841569, 5.842629, 6.186929], [5.840658, 5.842251, 14.44975], [2.922825, 2.921171, 6.125332], [2.92338, 2.920981, 14.390402], [2.92157, 2.920595, 22.660853], [0.000226, -0.000556, 0.000683], [5.842931, 5.842651, 8.263561], [5.842753, 5.842355, 16.533731], [2.921431, 2.921151, 8.263561], [2.921432, 2.920878, 16.530478], [5.843107, 5.842642, 4.132283], [5.842897, 5.842477, 12.395341], [5.842833, 5.842262, 20.673236], [2.921962, 2.921147, 4.138597], [2.921397, 2.920977, 12.395341], [2.921061, 2.920779, 20.658866], [2.921517, 5.842559, 2.106873], [2.921405, 5.842552, 10.368151], [2.92135, 5.842326, 18.64433], [5.843373, 2.920986, 2.106857], [5.842886, 2.921032, 10.36815], [5.842699, 2.92082, 18.643967], [2.921499, 5.842661, 6.15854], [2.921389, 5.842402, 14.422532], [0.000242, 2.921152, 6.15853], [5.842908, 2.920921, 14.422533], [5.842758, 2.920704, 22.708278], [1.462297, 1.461791, 24.768671], [1.460503, 1.459871, 33.051877], [1.460502, 1.45958, 41.313522], [4.379986, 1.461571, 24.769083], [4.382003, 1.459709, 33.052204], [4.382274, 1.459435, 41.31383], [4.376724, 1.46613, 0.022159], [1.462538, 4.37975, 24.768327], [1.460617, 4.381371, 33.051877], [1.460683, 4.381358, 41.313461], [4.380212, 4.379543, 24.768664], [4.382117, 4.381209, 33.052204], [4.382416, 4.381244, 41.313764], [4.377496, 4.375684, 0.021849], [-2e-06, 5.842, 26.846145], [7.9e-05, 5.842075, 35.11749], [0.000298, 5.84176, 43.376336], [2.921039, 2.920703, 26.839096], [2.921041, 2.920575, 35.11749], [2.921445, 2.920329, 43.379232], [1.460063, 1.459402, 28.912123], [1.460503, 1.459871, 37.183103], [1.461642, 1.459986, 45.446758], [4.382559, 1.459454, 28.91186], [4.382003, 1.459709, 37.182777], [4.382065, 1.460159, 45.446394], [1.459983, 4.381787, 28.912186], [1.460617, 4.381371, 37.183103], [1.461398, 4.380296, 45.446837], [4.382498, 4.381798, 28.911913], [4.382117, 4.381209, 37.182777], [4.381784, 4.380579, 45.446458], [5.842532, 5.842328, 22.735365], [5.842646, 5.842121, 30.983621], [5.842541, 5.842005, 39.248389], [5.843157, 5.841842, 47.495284], [2.921452, 2.920592, 30.980916], [2.921579, 2.920505, 39.248389], [2.922229, 2.920328, 47.515111], [5.842768, 5.842156, 24.786711], [5.84281, 5.84204, 33.052041], [5.842965, 5.841879, 41.311767], [2.921255, 2.920675, 24.757347], [2.92131, 2.92054, 33.052041], [2.921469, 2.920387, 41.314482], [2.921896, 2.921059, 0.036476], [5.842761, 5.842097, 28.916152], [5.84281, 5.84204, 37.18294], [5.84319, 5.841747, 45.437683], [2.921273, 2.920615, 28.908586], [2.92131, 2.92054, 37.18294], [2.921758, 2.920233, 45.449125], [2.921247, 5.842135, 26.842373], [2.921317, 5.842171, 35.11749], [2.92163, -0.001194, 43.377182], [5.842749, 2.920647, 26.842385], [5.842803, 2.920671, 35.11749], [5.843131, 2.920302, 43.377183], [2.921325, 5.84219, 22.708091], [2.921277, 5.842062, 30.982106], [2.921303, 5.841909, 39.248389], [2.921539, 5.841587, 47.498392], [5.842797, 2.920567, 30.982086], [5.842817, 2.920409, 39.248389], [5.843267, 2.92002, 47.49839]]}}, "run_times": ["r²SCAN relaxation of a strained layer in the DFT code, 4 runs (20 atoms): 27 to 71 s each on 16 vCPUs (AMD EPYC).", "r²SCAN bands and permittivity of a strained layer in the DFT code, 2 runs (20 atoms): 111 to 118 s each on 16 vCPUs (AMD EPYC).", "r²SCAN, HSE06, dielectric-dependent hybrid and spin–orbit levels of a strained layer in the DFT code, 2 runs (20 atoms): 117 to 275 s each on 16 vCPUs (AMD EPYC).", "r²SCAN relaxation of the superlattice (120 atoms): 550 s on 16 vCPUs (Intel Xeon)."]}